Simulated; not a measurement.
{"fragment": "Al(CH3)3", "formula": "AlC3H9", "covered_by": "Cl*, 7 in the cell, or 7.5 a nm²", "face": "NiAl(110)", "about": "Part of a network of reactions for the thermal atomic layer deposition of NiAl on itself. The slab was cut from the crystal at rev-vdW-DF2's lattice (a = 2.881 Å), and is 6.2 Å thick, with its lowest 50% of atoms held and Al and Ni outermost. In rev-vdW-DF2 it had the lowest surface energy of 8 endings of 5 low-index faces that aren't polar, each in its smallest cell, at chemical potentials midway between those of the film's equilibria with its two neighbouring solids. In rev-vdW-DF2's tests of this slab with Cl, CO and an adatom, a finer k-mesh than the energies' moved an energy of adsorption by up to 0.02 eV (1.2%), a wider cell (where the site was the same) by 0.01 eV (1.1%), and more held layers by 0.04 eV (2.9%), where the percentages are of those energies' mean size.", "method": "Plane-wave PAW DFT in our DFT code. rev-vdW-DF2 made the structures and vibrations, from starts that learned potentials proposed, and r²SCAN+rVV10, optB88-vdW and RPBE are single points on those structures. optB88-vdW is close kin to rev-vdW-DF2, so their agreement shows little. RPBE has no dispersion, so it binds large fragments too weakly, to the slab and to each other. A star marks what is adsorbed. Energies are electronic, with no zero-point energy unless they say so. PET-MAD ran with D3 dispersion. The slab is Al32Ni32, with its lowest 32 atoms held, in a cell of 0.94 nm² by 25 Å, with a dipole correction. Its k-mesh is 2×2 shifted for structures and 3×3 for energies, which are extrapolated from a Gaussian smearing of 0.2 eV. Each energy had a search for lower electronic states. rev-vdW-DF2's also tested for a magnet, and the other methods have spin only where it found one. In a bond or a structure the slab's atoms are marked (s) and the layer's (l), and z is from the slab's highest atom under the layer alone. Atoms count as bonded within 1.22 times the sum of their covalent radii plus 0.1 Å, and hollows of different stacking aren't told apart. Wavenumbers are with the slab held still, so by the reduced mass the stretch of a bond to one of its atoms is too low, by up to about half where that atom is much the lighter. The layer is held still too, so the stretch of a heavy atom's bond to one of its light atoms can be several times too low. The layer's copies are spectators, and whatever the equation names is added to them. Every structure has that same count, which stay whole on the slab but are arranged anew, and its energy is taken against the layer alone, as its own search arranged it, which needn't be the lowest way. What is added can squeeze the spectators into the rest of a small cell, which can cost more than on a wide face at this coverage. Only a metal atom that is added, bare or in a complex, may bond to spectators, and not if one of its ligands is their like. Any other bond to one counts as another species, and so as another step. Whether such a layer would form, or last at a process's temperature, isn't tested here.", "the_layer_alone_in_rev-vdW-DF2": {"copies_by_their_bonds": {"Cl to 2 Al and 1 Ni": 7}}, "known_errors": ["Against 9 binding energies of H, O and small molecules on Ru, Rh and Ir, derived from measurements, the mean absolute error was 0.33 eV (29% of the mean size) in rev-vdW-DF2, 0.49 (43%) in r²SCAN+rVV10, 0.33 (29%) in optB88-vdW and 0.29 (25%) in RPBE. In rev-vdW-DF2, all of them were too strong. RPBE's error is mostly that of NH₃ and two alkanes, which it binds too weakly or not at all. In rev-vdW-DF2, 7 differences between them of over 0.2 eV (0.61 on average) were 25% off, and 100% had the right sign. So rev-vdW-DF2 missed our pass mark (0.2 eV and 25%, with differences under 50% off and 85% right in sign). Trends between faces are barely tested. No measured case had a halogen, a precursor or a large ligand, or was on Mo or a compound.", "In all 26 whole reactions that were checked against tabulated enthalpies (of metal halides, carbonyls and RuO₄), all four methods put the way from the gaseous precursor to the film too far uphill, by a mean 1.6 to 1.9 eV a molecule (47% to 57% of the mean size). Their spread doesn't show this error, and how it's shared among the steps is unknown.", "That check is of clean faces. Among spectators only two values were checked, water's binding among O on Ru and CO's barrier to burning among O on Rh (with 0.44 of a layer, against the measured 0.5), and the mean absolute error was 0.18 eV (20% of the mean size) in rev-vdW-DF2, 0.33 (37%) in r²SCAN+rVV10, 0.18 (21%) in optB88-vdW and 0.27 (30%) in RPBE. These are too few for a pass.", "A lower arrangement may exist. A fragment that is no step's reactant has seldom had such a start.", "Of 161 random states and tops on covered faces, a search twice as long from another seed found one lower by over 0.1 eV for 29 (18%), by 1.12 eV at most, and only a higher one for 25. It found one for 1 of the 2 that had none.", "In 14 random cases with no spin in the narrower cells, VASP's r²SCAN+rVV10 gave the saddles' heights over their two ends within 0.008 eV of this program's on average (1.0% of their mean size), and 0.04 eV at worst."], "search": "The learned potential PET-MAD relaxed 56 starts, and then 48 changes to the lowest. The starts brought the free molecule down onto the layer or into a hole in it, or took its poses from the clean face, so a lower form may lie behind a barrier. Some were set aside, as it broke up (4 starts). Another learned potential relaxed the lowest again. DFT relaxed 6 of the proposed structures.", "reaction": "Al(CH3)3(g) → Al(CH3)3*", "its_energy_eV": {"covered": {"rev-vdW-DF2": -0.57, "r²SCAN+rVV10": -0.63, "optB88-vdW": -0.71, "RPBE": 0.31, "range": "1.02 eV, 184% of their mean size (0.14 eV without RPBE)", "signs": "differ, but only by RPBE's"}, "clean": {"rev-vdW-DF2": -0.91, "r²SCAN+rVV10": -1.08, "optB88-vdW": -0.93, "RPBE": 0.05}}, "rise_from_the_clean_face_eV": {"rev-vdW-DF2": 0.34, "r²SCAN+rVV10": 0.45, "optB88-vdW": 0.22, "RPBE": 0.26, "range": "0.23 eV, 72% of their mean size (0.23 eV without RPBE)", "signs": "agree"}, "entrance": {"about": "A rough estimate of what it costs to get through the layer. PET-MAD pressed the molecule through the layer onto the slab and lifted it off in several ways, and DFT relaxed only the highest point of the lowest one or two, with the height of its centre held and springs that keep its bonds from stretching far, which can raise it. A point whose layer then moved by over 0.8 Å is passed over, so the easiest way in may be lower. It lay 2.1 Å from the slab. That is no saddle, it includes any rearranging of the layer, and the factor has no entropy.", "above_the_free_molecule_eV": {"rev-vdW-DF2": 0.15, "r²SCAN+rVV10": -0.05, "optB88-vdW": 0.13, "RPBE": 1.73, "range": "1.78 eV, 346% of their mean size (0.20 eV without RPBE)", "signs": "differ"}, "°C": [200, 300, 400], "log10_Boltzmann_factor": {"rev-vdW-DF2": [-1.6, -1.3, -1.1], "r²SCAN+rVV10": [0.0, 0.0, 0.0], "optB88-vdW": [-1.4, -1.1, -1.0], "RPBE": [-18.5, -15.2, -13.0], "range": [18.5, 15.2, 13.0], "range_without_RPBE": [1.6, 1.3, 1.1]}}, "in_rev-vdW-DF2": {"bonded": "no bond to the slab; Al to a spectator's Cl", "bonded_on_the_clean_face": "Al to 2 Al and 2 Ni; C to 1 Al", "bonds_to_the_slab_Å": "none, and the nearest contact is 2.44 Å", "own_bonds_Å": {"Al1–C2": 1.97, "Al1–C6": 1.99, "Al1–C10": 1.97}, "bader_charge_e": 0.04, "bader_charges_e": {"Al1": 2.26, "C2": -0.71, "C6": -0.69, "C10": -0.71}, "work_function_eV": {"the_layer_alone": 5.04, "with_it": 5.24}, "wavenumbers_cm-1": "39 45 57 69 72 95 108 121 149 171 184 192 500 565 572 573 616 624 680 719 722 1119 1175 1182 1360 1391 1398 1399 1403 1407 2788 2923 2924 2949 2984 2985 2994 3004 3011", "to_the_nearest_spectators_Å": ["Al1–Cl(l) 2.72", "H3–Cl(l) 2.87", "H8–Cl(l) 3.21"], "structure_Å": "Al1 0.00 0.00 4.15; C2 -0.01 1.83 4.87; H3 -0.53 2.56 4.23; H4 -0.52 1.84 5.85; H5 1.01 2.20 5.04; C6 -1.57 -0.69 3.14; H7 -2.37 0.06 3.01; H8 -2.02 -1.59 3.59; H9 -1.23 -0.99 2.12; C10 1.31 -1.29 4.87; H11 1.39 -1.16 5.96; H12 1.04 -2.34 4.68; H13 2.32 -1.13 4.46; Cl(l) 1.37 0.65 1.89; Cl(l) -1.95 2.81 1.75; Cl(l) -1.94 -4.24 1.79"}, "notes": ["Al(CH3)3* is bound differently on the clean face (Al to 2 Al and 2 Ni; C to 1 Al), so the two faces' values are of unlike states."], "run_times": ["a search for a fragment's layers with the learned potential PET-MAD (80 atoms): 1,263 s on 16 vCPUs (AMD EPYC).", "anneals by molecular dynamics, and relaxations with a learned potential, and not DFT (71 atoms): 109 s on one shared H100.", "relaxations with a learned potential, and not DFT, 2 runs (71 to 84 atoms): 2 s each on one shared H100.", "rev-vdW-DF2 relaxation of a slab in our DFT code, 10 runs (71 to 84 atoms): 41 to 550 s each on 16 vCPUs (AMD EPYC, Intel Xeon).", "rev-vdW-DF2 single point on a slab in our DFT code, with a search for lower electronic states, 6 runs (71 to 84 atoms): 23 to 385 s each on 16 vCPUs (AMD EPYC).", "a search for a fragment's poses with the learned potential PET-MAD (77 atoms): 284 s on 16 vCPUs (AMD EPYC).", "a search for a fragment's poses among spectators with the learned potential PET-MAD (84 atoms): 997 s on 16 vCPUs (Intel Xeon).", "r²SCAN+rVV10 single point on a slab in our DFT code, with a search for lower electronic states, 3 runs (71 to 84 atoms): 107 to 231 s each on 16 vCPUs (AMD EPYC, Intel Xeon).", "optB88-vdW single point on a slab in our DFT code, with a search for lower electronic states, 3 runs (71 to 84 atoms): 47 to 79 s each on 16 vCPUs (AMD EPYC, Intel Xeon).", "RPBE single point on a slab in our DFT code, with a search for lower electronic states, 3 runs (71 to 84 atoms): 24 to 88 s each on 16 vCPUs (AMD EPYC, Intel Xeon).", "rev-vdW-DF2 force constants of an adsorbate by finite differences in our DFT code, 3 runs (84 atoms): 279 to 731 s each on 16 vCPUs (AMD EPYC, Intel Xeon).", "rev-vdW-DF2 relaxation with a molecule's height held in our DFT code, with the learned potential PET-MAD choosing the steps (84 atoms): 79 s on 16 vCPUs (Intel Xeon)."]}